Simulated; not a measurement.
{"formula": "YSF", "space_group": "R-3m", "property": "Bader charges", "method": {"name": "r²SCAN, with Bader's analysis of the density", "program": "our DFT code", "known_error": "In our tests on over 100 crystals, our DFT code's and VASP's mean charges of an element differed by 0.01 e in the median, and by about 0.3 e at most, in perchlorates, where our DFT code's match a calculation with all the electrons."}, "notes": ["Sites are numbered by element in the order of the structure's list, and are given only where an element's atoms differ by 0.05 e or more.", "A Bader charge is not an oxidation state: in a salt it's usually smaller, and in an alloy it also counts how the atoms share the space.", "Our own script averages the atoms' charges, and gives any maximum of the density on a bond between two like atoms of a non-metal or metalloid to those atoms.", "The remaining notes are on the crystal's structure and ground state.", "The gap in r²SCAN is typically 20 to 30% too narrow, by our tests."], "caution": "The crystal's structure or ground state is in some doubt; see the notes after the results.", "values": {"mean_charges_e": {"Y": 2.19, "S": -1.37, "F": -0.82}, "charges_of_unlike_sites_e": {"Y1": 2.34, "Y2": 2.05}, "mean_basin_volumes_Å3": {"Y": 13.6, "S": 31.6, "F": 13.3}}, "structure": {"cell": {"a": 3.998, "c": 25.362}, "sites": [["Y", "3a", 0, 0, 0], ["Y", "3b", 0, 0, 0.5], ["S", "6c", 0, 0, 0.1088], ["F", "6c", 0, 0, 0.3198]], "relaxed_in": "r²SCAN", "starting_structure": "a calculated one from the Open Quantum Materials Database"}, "ground_state": {"method": "r²SCAN", "program": "our DFT code", "energy_above_hull_meV_per_atom": 32, "magnetic_order": "none"}, "notes_on_the_results": {"notes": ["The remaining notes are on the crystal's structure and ground state.", "The crystal lies 32 meV per atom above another structure of this formula, one from the Materials Project in space group P4/nmm."]}, "run_times": {"this_property": ["Our DFT code, r²SCAN single point with Bader charges (6 atoms, 392 k-points): 8 s on 4 vCPUs (Intel Xeon)."]}}